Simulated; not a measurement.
{"formula": "BaCaGa2", "space_group": "Cmcm", "property": "optical response and colour of a metal", "method": {"name": "r²SCAN", "program": "dft", "known_error": "In our tests on 21 metals, its reflectance near 633 nm missed the measured one by 4 percentage points in the median, but by 19 to 28 in copper, TiN and AuAl₂, and in an earlier test by 38 in VN."}, "notes": ["The spectrum is that of independent particles, without local fields or spin–orbit coupling. The free electrons' damping isn't calculated, but taken as 0.1 eV. The transitions between bands are smeared by 0.1 eV, and their lifetimes, which would smooth peaks and dips, are left out.", "A reflectance is a flat surface's at normal incidence, and the colour is that of its mirror reflection in daylight. They and ε are means over polarisations. The film is free-standing and has that mean ε, and the sunlight is AM1.5G. The sphere is far smaller than the wavelength, and a value for a range is a mean over photon energy.", "Local fields would change ε most for light polarised perpendicular to its layers.", "The lowest plasmon is taken as the first energy at which ε₁ rises through zero with an ε₂ under 2, or under 5 if that zero is sharp. The strongest peak of energy loss can lie far higher. Over 8 eV ε₁ often grazes zero, so the plasmon can be many eV wide, and another zero could have counted. Its energy hasn't been tested against measurement."], "values": {"unscreened_plasma_energy_of_free_electrons_eV": 1.55, "least_unscreened_plasma_energy_over_polarisations_eV": 1.05, "polarisation_of_plasmon_and_onset": "along c", "lowest_plasmon_eV": 9.87, "interband_onset_eV": null, "reflectance_percent": {"450 nm": 47, "550 nm": 52, "633 nm": 50, "650 nm": 49}, "permittivity_at_633_nm": {"ε1": 7.7, "ε2": 19}, "interband_ε2": {"0.5 eV": 48, "0.75 eV": 27, "1 eV": 18, "1.25 eV": 12, "1.5 eV": 12, "2 eV": 20, "3 eV": 5.9, "5 eV": 5.6}, "colour_CIELAB": {"L*": 77, "a*": -2, "b*": 5, "C*": 5}, "sunlight_absorbed_by_an_opaque_piece_percent": 51, "daylight_through_a_10_nm_film_percent": 26, "width_of_hyperbolic_range_eV": 0.0, "absorption_of_a_small_sphere_in_water_um2_per_um3": {"400 to 700 nm": 23, "700 to 1350 nm": 8.0}, "mean_interband_ε2_from_800_to_2500_nm": 21}, "structure": {"cell": {"a": 4.35, "b": 17.031, "c": 7.489}, "sites": [["Ba", "4c", 0, 0.1018, 0.25], ["Ca", "4c", 0, 0.3636, 0.25], ["Ga", "8f", 0, 0.252, 0.5832]], "relaxed_in": "r²SCAN", "starting_structure": "a calculated one from the Alexandria database"}, "ground_state": {"method": "r²SCAN", "program": "dft", "energy_above_hull_meV_per_atom": 31, "magnetic_order": "none"}, "notes_on_the_results": {"notes": ["The free electrons' plasma energy is 1.55 eV (1.7 along a, 1.1 along b and 1.8 along c). The plasmon is given for light polarised along c, where the crystal conducts best. That polarisation's ε₁ first rises through zero at 1.11 eV, but with an ε₂ of 9.5 that is too damped to count as a plasmon. The lowest zero that is sharp, or has little loss, is the plasmon at 9.87 eV.", "Up to 8 eV, the mean ε₂ of the transitions between bands has a local peak of 21 at 2.1 eV. For light polarised along c, the ε₂ of the transitions between bands is already over 1 at 0.3 eV, the lowest energy that is looked at, so no onset is given. A clear window, in which it stays under 1 just above the plasmon, is looked for only where the plasmon lies under 5 eV.", "At 633 nm, by axis, ε is 11 + 26i along a, −2.6 + 6.3i along b and 15 + 24i along c. Depending on the polarisation, it reflects 54% along a, 46% along b and 52% along c, a contrast of 8 points.", "The absorption of a small sphere of it in water has no strong, clear peak between 0.5 and 5 eV, but rises to 93 μm² per μm³ by 5 eV. The sphere's plasmon needs ε₁ near −3.5 and a small ε₂.", "From 2.30 eV to 4.91 eV, ε₁ is negative for one polarisation and positive for another, and that is the widest of several such stretches. But to count as hyperbolic it has to be larger in size than ε₂ in both, and no such range is 0.05 eV wide. Within that stretch it comes nearest at 2.90 eV, where ε is −4.9 + 7.1i along a, 3.0 + 4.2i along b and −5.2 + 7.2i along c."]}, "run_times": {"this_property": ["r²SCAN single point with independent-particle optics (8 atoms, 240 k-points, 120-point k-mesh for the optics, 141 bands, k·p interpolation between the k-points): 90 s on 4 vCPUs (Intel Xeon)."]}}